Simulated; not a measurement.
{"formula": "HfCoSb", "space_group": "F-43m", "property": "the elastic constants, and the bulk, shear and Young's moduli, in a hybrid", "method": {"name": "small strains in a hybrid, starting from the crystal as relaxed in HSEsol", "program": "dft", "run_in": "HSEsol", "as_run": ["The DFT code strained the relaxed crystal in HSEsol. Its stresses are corrected for a coarse k-mesh by runs of r²SCAN."], "in_general": "The crystal is strained slightly along each independent direction, in the hybrid that relaxed it and its own magnetic order. Each cell's atoms are relaxed on a coarse k-mesh, and r²SCAN's change of stress on a fine one corrects for that, except in a magnetic or correlated insulator, or where a strain nearly closes r²SCAN's gap. The moduli are Hill's means at 0 K. The DFT code relaxes the crystal and each strained cell's atoms, and gives the stresses. Our own scripts combine them and fit the constants."}, "notes": ["The DFT code strained the relaxed crystal in HSEsol. Its stresses are corrected for a coarse k-mesh by runs of r²SCAN."], "structure": {"cell": {"a": 5.959}, "sites": [["Hf", "4a", 0, 0, 0], ["Co", "4c", 0.25, 0.25, 0.25], ["Sb", "4b", 0.5, 0.5, 0.5]], "relaxed_in": "HSEsol", "starting_structure": "a calculated one from the Open Quantum Materials Database"}, "values": {"bulk_modulus_in_GPa": 168, "shear_modulus_in_GPa": 100, "Young's_modulus_in_GPa": 251}, "notes_on_the_results": {"notes": ["Elastic constants in GPa (atoms relaxed under strains of about 1%): C₁₁ = 330, C₁₂ = 87.2, C₄₄ = 87.9.", "A polycrystal, by Hill's mean: bulk modulus 168 GPa, shear modulus 100 GPa, Young's modulus 251 GPa, Poisson's ratio 0.25.", "Held at HSEsol's lattice and not its own, and with its atoms relaxed, r²SCAN gives a bulk modulus of 178 GPa and a shear modulus of 100 GPa."]}, "run_times": {"this_calculation": ["r²SCAN relaxation in a fixed cell for the elastic constants, 3 runs (3 atoms, 7×7×7 k-mesh): from 4 s (1 step) to 9 s (4 steps) on 4 vCPUs (AMD EPYC), summing to 22 s.", "HSEsol relaxation in a fixed cell for the elastic constants, 2 runs (3 atoms, 5×5×5 k-mesh, 3 steps): 30 to 31 s each on 16 vCPUs.", "r²SCAN single point for the elastic constants, 4 runs (3 atoms): from 4 s (5×5×5 k-mesh) to 7 s (7×7×7 k-mesh) on 4 vCPUs (AMD EPYC), summing to 22 s.", "Together these used 19 vCPU-minutes."]}}